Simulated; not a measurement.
{"formula": "Dy", "space_group": "P6_3/mmc", "property": "the elastic constants, and the bulk, shear and Young's moduli", "method": {"name": "small strains, starting from the crystal as relaxed in vdW-DF3-opt2", "program": "VASP 6.6.1", "run_in": "vdW-DF3-opt2", "as_run": ["VASP strained the relaxed crystal, in vdW-DF3-opt2."], "in_general": "The cell is strained slightly along each independent direction, its atoms are relaxed, and the elastic constants are read from the stresses, in the ground state's own method and magnetic order. The moduli are Hill's means for a dense polycrystal at 0 K. They say how a perfect crystal gives at first, and nothing of when it yields or breaks. Our DFT code, VASP or ABINIT gives the forces and stresses, and our own scripts fit the constants to them. Outside our DFT code they also relax the atoms, and they correct VASP's stress for its cutoff.", "caveats": ["Our PAW files hold the 4f electrons of Dy in the core, as those of a trivalent ion, so its 4f moments and levels are left out unless a method treats that shell by name."]}, "notes": ["VASP strained the relaxed crystal, in vdW-DF3-opt2."], "values": {"bulk_modulus_in_GPa": 43, "shear_modulus_in_GPa": 26, "Young's_modulus_in_GPa": 64}, "structure": {"cell": {"a": 3.551, "c": 5.546}, "sites": [["Dy", "2c", "1/3", "2/3", 0.25]], "relaxed_in": "vdW-DF3-opt2", "starting_structure": "a measured one from the Crystallography Open Database"}, "notes_on_the_results": {"notes": ["Elastic constants in GPa (atoms relaxed under strains of about 2%, x along a and y in the plane of a and b): C₁₁ = 74.6, C₁₂ = 22.6, C₁₃ = 26.5, C₃₃ = 89.8, C₄₄ = 24.3.", "A polycrystal, by Hill's mean: bulk modulus 43.1 GPa, shear modulus 25.7 GPa, Young's modulus 64.4 GPa, Poisson's ratio 0.25."]}, "run_times": {"this_calculation": ["The learned potential PET-OMat, finite-difference Hessian to precondition DFT's relaxation, 4 runs (2 atoms): 1 to 11 s each on 4 vCPUs (AMD EPYC), summing to 23 s.", "VASP, vdW-DF3-opt2 relaxation in a fixed cell for the elastic constants, 4 runs (2 atoms, 7,935 k-points): from 98 s (1 step) to 6.7 min (3 steps) on 16 vCPUs (AMD EPYC), summing to 15 min.", "Together these used 4.1 vCPU-hours."]}}